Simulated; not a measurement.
{"formula": "AgMoO3F", "space_group": "P2_1/m", "property": "band gap under pressure", "method": {"name": "r²SCAN, from cells of slightly less and more volume with the shape and atoms relaxed, at 0 K", "program": "dft", "known_error": "In our tests of r²SCAN on nine mostly stiff crystals without moments, the gap's dE/d ln V was on average 1.0 eV from the measured one and its dE/dP 7 meV per GPa, though a soft crystal's error per GPa can be many times that."}, "notes": ["The remaining notes are on the crystal's structure and ground state.", "r²SCAN puts Cu's and Ag's filled d levels too high, so such a compound's gap is typically 0.8 to 1.5 eV too narrow, and can close."], "caution": "The crystal's structure or ground state is in some doubt; see the notes after the results.", "structure": {"cell": {"a": 6.751, "b": 3.692, "c": 7.683, "beta": 117.95}, "sites": [["Ag", "2e", 0.0843, 0.25, 0.1806], ["Mo", "2e", 0.4271, 0.25, 0.7841], ["O", "2e", 0.2874, 0.25, 0.5348], ["O", "2e", 0.5695, 0.25, 0.1394], ["O", "2e", 0.7096, 0.25, 0.8331], ["F", "2e", 0.1407, 0.25, 0.8147]], "relaxed_in": "r²SCAN", "starting_structure": "a guess, made by putting other elements into another crystal's structure, and relaxing or resizing it with learned potentials"}, "values": {"gap_slope_with_pressure_meV_per_GPa": null, "gap_slope_with_log_volume_eV": null, "least_direct_gap_slope_with_log_volume_eV": null, "hydrostatic_bulk_modulus_GPa": null}, "ground_state": {"method": "r²SCAN", "program": "dft", "energy_above_hull_meV_per_atom": 0, "band_gap_eV": 2.12, "magnetic_order": "none"}, "notes_on_the_results": {"notes": ["Under pressure the cell's shape doesn't follow smoothly, so the numbers that follow may be far off, and don't count as results. With 2% less and more volume (steps of 0.02 in ln V), and the shape and atoms relaxed, the pressure changes by +1.21 and −1.29 GPa, which is a bulk modulus of 62.5 GPa. Each 1% of volume changes a by 0.23%, b by 0.04% and c by 1.02%, and the angles too. The r²SCAN gap changes by −78 meV when squeezed and by +31 meV when stretched. Those make no single slope. The squeezed side alone gives a dE/d ln V of 3.89 eV and the stretched side 1.57, and neither counts as a result. The least direct gap changes by −26 meV when squeezed and by +26 meV when stretched, so its dE/d ln V is 1.29 eV and its dE/dP is −20.7 meV per GPa.", "The remaining notes are on the crystal's structure and ground state.", "The crystal's relaxation moved far from the starting structure."]}, "run_times": {"this_property": ["r²SCAN relaxation in a fixed cell, 9 runs (12 atoms, 240 k-points): from 12 s (2 steps) to 27 s (5 steps) on 16 vCPUs (AMD EPYC), summing to 3.0 min.", "r²SCAN single point with band energies, 3 runs (12 atoms, 54 k-points): from 16 s (bands at 58 k-points) to 18 s (bands at 75 k-points) on 4 vCPUs (AMD EPYC), summing to 51 s.", "Together these used 51 vCPU-minutes."]}}